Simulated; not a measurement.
{"formula": "CsNp(AsO4)2", "space_group": "P-3", "property": "relaxed structure and formation energy", "method": {"name": "r²SCAN+U (U = 1 eV on Np)", "program": "dft", "known_error": "On 18 oxides and halides of Np and Pu in our tests, each left out of the fit of its elements' energies, it missed measured formation enthalpies by 0.04 eV per atom on average, but, partly against estimated enthalpies, it put some halides 0.05 to 0.27 too low."}, "notes": ["A learned potential took the relaxation's first steps, and DFT finished it. No distortion of lower symmetry was looked for, except any that an order of spins or orbitals brings, so the crystal may be unstable against one.", "The values with spin–orbit coupling rest on a further run, with no atom moved and the spins started along c. All the others leave it out.", "The hull is built from a list of measured and predicted phases of these elements, in the same method. Most of those were relaxed by a learned potential and then loosely by DFT, which in a few left the potential's cell as it was.", "The energies of the metals with a U, and of O₂, F₂ and Cl₂, each have a shift that is fitted to measured formation enthalpies.", "A label such as O1 counts that element's sites, in the structure's order.", "The formation energy is relative to bcc Cs, Np's fitted energy, black As (not its usual form) and O₂'s fitted energy.", "Our list of phases has no other structure of this formula, so none was compared.", "The moments on neptunium are the spins alone, without the orbital moment, which opposes the spin and is usually as large or larger. The real moments on neptunium, and their order, may be quite different, or they may vanish.", "Neptunium has no stable isotope, so this crystal is radioactive.", "The formation energy isn't corrected for spin–orbit coupling.", "In our tests on NpO₂ and PuO₂, the gap in r²SCAN+U was 0.9 to 1.4 eV too narrow (against the measured gaps in McCleskey et al., J. Appl. Phys. 113, 013515, 2013).", "With spin–orbit coupling a gap in r²SCAN+U is usually too narrow, so it needn't be nearer the real one than the gap without.", "r²SCAN+U can choose the wrong magnetic order, or give one to a crystal that really has none."], "caution": "Some of these results are doubtful; see the notes after them.", "values": {"formation_energy_eV_per_atom": -2.08, "energy_above_hull_meV_per_atom": 6, "band_gap_eV": 1.77, "gap_is_direct": false, "least_direct_gap_eV": 1.8, "density_g_per_cm3": 4.72, "volume_Å3_per_atom": 19.0, "magnetic_order": "ferromagnetic", "kind_of_order_is_decided_in_this_method": false, "net_moment_μB_per_formula_unit": 2.0, "band_gap_with_spin_orbit_eV": 1.47, "dimensions_of_bonding": 3, "is_polar": false, "nearest_neighbours_Å": {"As–O": 1.63, "Np–O": 2.14, "Cs–O": 3.25}, "neighbours": {"Cs": "12 O (6 at 3.25 and 6 at 3.83 Å)", "Np": "6 O at 2.14 Å [NpO₆ octahedron]", "As": "4 O (1 at 1.63 and 3 at 1.71 Å) [AsO₄ tetrahedron, angles 105 to 113°]", "O1": "1 As at 1.63 Å and 3 Cs at 3.25 Å", "O2": "1 As at 1.71 Å, 1 Np at 2.14 Å and 1 Cs at 3.83 Å"}, "shortest_distances_of_other_pairs_Å": {"Cs–As": 4.11}, "lowest_mixture_of_other_formulas": [{"formula": "CsAs3O8", "space_group": "C2/c", "share_of_atoms": 0.5, "formation_energy_eV_per_atom": -1.551, "structure_is_from": "the Materials Project"}, {"formula": "Np2O5", "space_group": "C2/c", "share_of_atoms": 0.292, "formation_energy_eV_per_atom": -3.232, "structure_is_from": "the Materials Project"}, {"formula": "CsAsO3", "space_group": "P2_1/c", "share_of_atoms": 0.208, "formation_energy_eV_per_atom": -1.762, "structure_is_by_analogy": true}], "energy_above_that_mixture_meV_per_atom": 6}, "structure": {"cell": {"a": 5.284, "c": 9.428}, "sites": [["Cs", "1a", 0, 0, 0], ["Np", "1b", 0, 0, 0.5], ["As", "2d", "1/3", "2/3", 0.292], ["O", "2d", "1/3", "2/3", 0.1191], ["O", "6g", 0.0595, 0.3495, 0.364]], "relaxed_in": "r²SCAN+U (U = 1 eV on Np)", "before_relaxation": {"source": "a calculated one from the Alexandria database", "space_group": "P-3", "cell": {"a": 5.474, "c": 9.473}, "sites": [["Cs", "1a", 0, 0, 0], ["Np", "1b", 0, 0, 0.5], ["As", "2d", "1/3", "2/3", 0.2937], ["O", "2d", "1/3", "2/3", 0.1182], ["O", "6g", 0.0773, 0.3459, 0.3657]]}}, "notes_on_the_results": {"notes": ["Through its 6 O, Np shares corners with 6 As. Through its 4 O, As shares corners with 3 Np. That count leaves out Cs.", "The magnetic order is undecided, since the lowest states are too close to rank with confidence.", "Occupations of the f shells' natural orbitals, out of 1 for each spin, with U = 1 eV on Np: Np, majority 1.00, 0.99, 0.26 × 2, 0.17, 0.10 × 2 and minority 0.17, 0.16 × 2, 0.09 × 2, 0.04, 0.00. These 5f orbitals are found without spin–orbit coupling, which would mix them, so the real states are combinations of them.", "The electrons with a U may settle in several states, and this is the lowest that a search found in this cell.", "The band gap is indirect, from a point near k = (0.67, −0.33, 0.02) to L. Both edges of the gap belong to the majority spin. The least direct gap within one spin lies at M. Here k is in the reciprocal axes of the conventional cell."]}, "run_times": {"relaxation_and_ground_state": ["The learned potential PET-OMat, first guess at the structure, which DFT may not use (12 atoms): 9 s on 4 vCPUs (Intel Xeon).", "r²SCAN+U single point, 8 runs (12 atoms): from 8 s (32 k-points, spin-polarised, light settings) to 61 s (144 k-points, spin-polarised, light settings) on 4 vCPUs, summing to 2.8 min.", "r²SCAN+U single point, 9 runs (spin-polarised): from 12 s (24 atoms, 36 k-points, light settings) to 2.9 min (48 atoms, 48 k-points) on 16 vCPUs (Intel Xeon), summing to 6.5 min.", "r²SCAN+U search for the lowest filling of the orbitals, 2 runs (12 atoms, 12 k-points, spin-polarised, light settings): 17 to 22 s each on 4 vCPUs (Intel Xeon).", "r²SCAN+U relaxation (12 atoms, 48 k-points, spin-polarised, 11 steps): 61 s on 16 vCPUs (Intel Xeon).", "r²SCAN+U single point with band energies, 2 runs (12 atoms, 192 k-points, spin-polarised): 15 s (bands at 27 k-points) and 24 s (bands at 53 k-points) on 16 vCPUs (Intel Xeon).", "r²SCAN+U single point with band energies (12 atoms, 36 k-points, bands at 15 k-points, spin-polarised): 15 s on 4 vCPUs (AMD EPYC).", "r²SCAN+U+SOC single point with band energies, 2 runs (12 atoms, 36 k-points): 32 s (bands at 15 k-points) and 3.7 min (with a search for the band edges over many further k-points) on 16 vCPUs (Intel Xeon).", "Together these used 3.6 vCPU-hours."]}}